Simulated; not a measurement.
{"formula": "La2Rh4ZnP3", "space_group": "P-4m2", "property": "plasma frequency and Fermi velocity", "method": {"name": "r²SCAN", "program": "The DFT code and BoltzTraP2 26.3.1", "known_error": "In our tests on 28 metals, its plasma frequencies missed the measured ones by 13% in the median and were mostly too high, most of all in the magnets Fe and FeSn, at 1.7 and 2.6 times the measured."}, "notes": ["BoltzTraP2 interpolated the bands from 312 irreducible k-points. The sums over the Fermi surface are at 300 K, without spin–orbit coupling. The plasma frequency is Drude's, unscreened. All electrons are taken to have one mean free path λ, which isn't calculated. Correlations that make electrons heavier are left out."], "structure": {"cell": {"a": 4.147, "c": 9.941}, "sites": [["La", "2g", 0, 0.5, 0.2536], ["Rh", "1a", 0, 0, 0], ["Rh", "1b", 0.5, 0.5, 0], ["Rh", "2g", 0, 0.5, 0.6306], ["Zn", "1c", 0.5, 0.5, 0.5], ["P", "1d", 0, 0, 0.5], ["P", "2g", 0, 0.5, 0.8669]], "relaxed_in": "r²SCAN", "starting_structure": "a calculated one from the Alexandria database"}, "values": {"plasma_frequency_eV": 3.12, "rms_fermi_velocity_1e5_m_per_s": 3.62, "resistivity_times_mean_free_path_1e-16_ohm_m2": 20.1, "lowest_plasma_frequency_eV": 1.8, "highest_plasma_frequency_eV": 3.6, "resistivity_times_mean_free_path_along_best_axis_1e-16_ohm_m2": 15.3, "resistivity_times_mean_free_path_along_worst_axis_1e-16_ohm_m2": 55.0}, "ground_state": {"method": "r²SCAN", "program": "dft", "energy_above_hull_meV_per_atom": 47, "magnetic_order": "none"}, "notes_on_the_results": {"notes": ["The plasma frequency is 3.60 eV in the ab plane and 1.80 along c, with a root mean square of 3.12. On their own k-mesh, these sums have 0.49 states per eV and atom at the Fermi level.", "The resistivity times λ is 15.3 × 10⁻¹⁶ Ω m² in the ab plane and 55.0 along c, with a harmonic mean of 20.1."]}, "run_times": {"this_property": ["r²SCAN single point with band energies (10 atoms, 256 k-points, bands at 56 k-points): 24 s on 4 vCPUs (AMD EPYC).", "r²SCAN single point with band energies, 4 runs (10 atoms, 256 k-points): from 12 s (bands at 126 k-points) to 27 s (bands at 320 k-points) on 16 vCPUs (AMD EPYC), summing to 81 s.", "BoltzTraP2, band interpolation and Boltzmann transport, 3 runs (10 atoms, 8 bands): from 3 s (126 irreducible k-points) to 4 s (312 irreducible k-points) on 4 vCPUs (AMD EPYC), summing to 11 s.", "Together these used 24 vCPU-minutes."]}}